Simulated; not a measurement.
{"formula": "GdS2", "space_group": "P2_1/c", "property": "infrared spectrum", "method": {"name": "r²SCAN, from the harmonic vibrations at Γ and the Born charges, with those charges from Berry phases, and with the electronic permittivity in PBEsol", "program": "dft", "known_error": "In our tests of r²SCAN on 200 measured infrared and Raman lines of 41 crystals, half of the frequencies were within 1.6% and nine in ten within 7%, soft ones worst, but no intensity was compared with a measurement; none of those tests was on a magnet."}, "notes": ["By symmetry, the optical modes are 9Ag + 9Bg, seen in Raman spectra alone; and 8Au + 7Bu, seen in infrared spectra alone.", "Only a few kinds of bond are examined in naming a mode's motion, so it may also stretch others.", "The lines are at their harmonic, transverse frequencies. Stability away from Γ wasn't calculated. Intensities are areas, averaged over directions and for a mole of the formula as it's written. A relative one has the largest as 100, and is null where symmetry forbids the line. Brackets give the direction of the field that is absorbed. Only the main shares of the kinetic energy are given.", "The remaining notes are on the crystal's structure and ground state.", "r²SCAN can choose the wrong magnetic order, or give one to a crystal that really has none."], "caution": "Some of these results are doubtful; see the notes after them.", "values": {"infrared_active_lines": 15, "strongest_line_cm-1": 201, "its_intensity_km_per_mol": 326, "total_intensity_km_per_mol": 1247, "highest_polar_longitudinal_frequency_cm-1": 302, "lines": [{"frequency_cm-1": 66, "symmetry": "Ag", "relative_intensity": null, "raman_active": true, "kinetic_energy": "Gd 96%"}, {"frequency_cm-1": 67, "symmetry": "Bg", "relative_intensity": null, "raman_active": true, "kinetic_energy": "Gd 96%"}, {"frequency_cm-1": 76, "symmetry": "Bu (⊥ b)", "relative_intensity": 1, "raman_active": false, "kinetic_energy": "Gd 93%"}, {"frequency_cm-1": 81, "symmetry": "Ag", "relative_intensity": null, "raman_active": true, "kinetic_energy": "Gd 98%"}, {"frequency_cm-1": 81, "symmetry": "Au (∥ b)", "relative_intensity": 3, "raman_active": false, "kinetic_energy": "Gd 91%"}, {"frequency_cm-1": 95, "symmetry": "Bg", "relative_intensity": null, "raman_active": true, "kinetic_energy": "Gd 92%"}, {"frequency_cm-1": 118, "symmetry": "Bu (⊥ b)", "relative_intensity": 30, "raman_active": false, "kinetic_energy": "S 84%, Gd 16%", "motion": "shifts S₂ groups"}, {"frequency_cm-1": 128, "symmetry": "Au (∥ b)", "relative_intensity": 22, "raman_active": false, "kinetic_energy": "S 81%, Gd 19%", "motion": "shifts S₂ groups"}, {"frequency_cm-1": 142, "symmetry": "Bu (⊥ b)", "relative_intensity": 31, "raman_active": false, "kinetic_energy": "S 91%", "motion": "shifts S₂ groups"}, {"frequency_cm-1": 143, "symmetry": "Bg", "relative_intensity": null, "raman_active": true, "kinetic_energy": "Gd 94%"}, {"frequency_cm-1": 145, "symmetry": "Au (∥ b)", "relative_intensity": 5, "raman_active": false, "kinetic_energy": "Gd 92%"}, {"frequency_cm-1": 147, "symmetry": "Ag", "relative_intensity": null, "raman_active": true, "kinetic_energy": "Gd 98%"}, {"frequency_cm-1": 159, "symmetry": "Bu (⊥ b)", "relative_intensity": 44, "raman_active": false, "kinetic_energy": "S 90%", "motion": "stretches Gd–S"}, {"frequency_cm-1": 159, "symmetry": "Au (∥ b)", "relative_intensity": 43, "raman_active": false, "kinetic_energy": "S 92%", "motion": "stretches Gd–S"}, {"frequency_cm-1": 181, "symmetry": "Ag", "relative_intensity": null, "raman_active": true, "kinetic_energy": "S 99%", "motion": "stretches Gd–S"}, {"frequency_cm-1": 185, "symmetry": "Au (∥ b)", "relative_intensity": 1, "raman_active": false, "kinetic_energy": "S 96%", "motion": "shifts S₂ groups"}, {"frequency_cm-1": 201, "symmetry": "Bu (⊥ b)", "relative_intensity": 100, "raman_active": false, "kinetic_energy": "S 75%, Gd 25%", "motion": "stretches Gd–S"}, {"frequency_cm-1": 207, "symmetry": "Bg", "relative_intensity": null, "raman_active": true, "kinetic_energy": "S 95%", "motion": "stretches Gd–S"}, {"frequency_cm-1": 220, "symmetry": "Au (∥ b)", "relative_intensity": 27, "raman_active": false, "kinetic_energy": "S 90%", "motion": "shifts S₂ groups"}, {"frequency_cm-1": 233, "symmetry": "Bg", "relative_intensity": null, "raman_active": true, "kinetic_energy": "S 96%"}, {"frequency_cm-1": 241, "symmetry": "Au (∥ b)", "relative_intensity": 21, "raman_active": false, "kinetic_energy": "S 96%", "motion": "stretches Gd–S"}, {"frequency_cm-1": 247, "symmetry": "Bu (⊥ b)", "relative_intensity": 48, "raman_active": false, "kinetic_energy": "S 95%", "motion": "stretches Gd–S"}, {"frequency_cm-1": 258, "symmetry": "Bg", "relative_intensity": null, "raman_active": true, "kinetic_energy": "S 95%", "motion": "turns S₂ groups"}, {"frequency_cm-1": 261, "symmetry": "Ag", "relative_intensity": null, "raman_active": true, "kinetic_energy": "S 99%"}, {"frequency_cm-1": 265, "symmetry": "Ag", "relative_intensity": null, "raman_active": true, "kinetic_energy": "S 97%", "motion": "stretches Gd–S"}, {"frequency_cm-1": 275, "symmetry": "Ag", "relative_intensity": null, "raman_active": true, "kinetic_energy": "S 98%", "motion": "turns S₂ groups"}, {"frequency_cm-1": 277, "symmetry": "Bu (⊥ b)", "relative_intensity": 2, "raman_active": false, "kinetic_energy": "S 100%", "motion": "stretches Gd–S"}, {"frequency_cm-1": 293, "symmetry": "Bg", "relative_intensity": null, "raman_active": true, "kinetic_energy": "S 99%", "motion": "turns S₂ groups"}, {"frequency_cm-1": 298, "symmetry": "Au (∥ b)", "relative_intensity": 4, "raman_active": false, "kinetic_energy": "S 99%", "motion": "stretches Gd–S"}, {"frequency_cm-1": 309, "symmetry": "Ag", "relative_intensity": null, "raman_active": true, "kinetic_energy": "S 100%", "motion": "turns S₂ groups"}, {"frequency_cm-1": 314, "symmetry": "Bg", "relative_intensity": null, "raman_active": true, "kinetic_energy": "S 99%", "motion": "stretches Gd–S"}, {"frequency_cm-1": 388, "symmetry": "Bg", "relative_intensity": null, "raman_active": true, "kinetic_energy": "S 99%", "motion": "stretches S–S"}, {"frequency_cm-1": 402, "symmetry": "Ag", "relative_intensity": null, "raman_active": true, "kinetic_energy": "S 100%", "motion": "stretches S–S"}]}, "structure": {"cell": {"a": 7.956, "b": 3.952, "c": 7.915, "beta": 90.15}, "sites": [["Gd", "4e", 0.2243, 0.2112, 0.3706], ["S", "4e", 0.1321, 0.7377, 0.1257], ["S", "4e", 0.4967, 0.6584, 0.3906]], "relaxed_in": "r²SCAN", "starting_structure": "a calculated one from the Materials Project"}, "ground_state": {"method": "r²SCAN", "program": "dft", "energy_above_hull_meV_per_atom": 5, "magnetic_order": "antiferromagnetic"}, "notes_on_the_results": {"notes": ["HSE06 gave no electronic permittivity. The response to a field didn't converge with the k-points of our usual mesh, and no finer one was run. So PBEsol stood in for HSE06. In our tests PBEsol+U's value was 8 to 34% above HSE06's in seven magnets, and 81% in one with a narrow gap, so it doesn't compare well with another crystal's in HSE06.", "The Born charges, as means over directions and each element's atoms, are 4.07 for Gd and −2.03 for S. A line's dipole needn't follow from the mean Born charges, since their principal values run from −3.03 to 0.04 for S.", "The remaining notes are on the crystal's structure and ground state.", "At its size, the gap in r²SCAN is typically 20 to 40% too narrow, by our tests, and can be under half the real one."]}, "run_times": {"this_property": ["r²SCAN finite-difference Γ-point phonons with their ground state (12 atoms, 90 k-points, spin-polarised): 7.5 min on 16 vCPUs (AMD EPYC).", "r²SCAN single point with Berry-phase polarisation, 19 runs (12 atoms, 250 k-points, spin-polarised): 27 to 54 s each on 16 vCPUs (AMD EPYC), summing to 13 min.", "HSE06 single point (12 atoms, 36 k-points, spin-polarised): 55 s on 16 vCPUs (AMD EPYC).", "HSE06 DFPT permittivity and Born charges with their ground state (12 atoms, 36 k-points, spin-polarised): 23 min on 32 vCPUs (AMD EPYC).", "PBEsol single point (12 atoms, 40 k-points, spin-polarised): 19 s on 4 vCPUs (Intel Xeon Platinum 8259CL).", "PBEsol single point (12 atoms, 168 k-points, spin-polarised): 13 s on 16 vCPUs (AMD EPYC).", "PBEsol single point with band energies, 4 runs (12 atoms, 168 k-points, spin-polarised): from 13 s (bands at 20 k-points) to 32 s (bands at 167 k-points) on 16 vCPUs (AMD EPYC), summing to 76 s.", "PBEsol DFPT permittivity and Born charges with their ground state (12 atoms, 90 k-points, 360-point k-mesh for the field's response in a reduced basis, 768-point k-mesh for the sum of the electric susceptibility, spin-polarised): 4.1 min on 16 vCPUs (AMD EPYC).", "Together these used 20 vCPU-hours."]}}